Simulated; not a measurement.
{"material": "amorphous SiO₂/largely crystalline HfO₂ with an oxide layer of 75% Ga and 25% La", "family": "dipole layers between amorphous silica and largely crystalline hafnia", "design": {"dopant": "Ga", "codopant": "La", "share": 25}, "added_cations_1e14_per_cm2": {"Ga": 5.44, "La": 1.81}, "method": "Learned potentials made this structure. NEP89 quenched the two films, and PET-MAD relaxed them, and then, with every mass set to 25 u, melted the middle of the stack at 5000 K, held it at 3200 K for 4.5 ps, cooled it to 1400 K in 9 ps and then to 100 K, and relaxed it. r²SCAN at 500 eV (PAW, Γ point, dipole correction) then relaxed it for up to 12 steps, towards 0.12 eV/Å. Atoms tagged 0 stayed where the potentials put them, and those tagged 2 moved as one body. The undoped stacks' and crystalline oxides' values were calculated beforehand in the DFT code, with the same PAW files. A threshold shift is the vacuum step of a blank, which is the same stack with a layer of HfO₂, less this stack's.", "check_against_measurements": "This method missed its check: for six elements, differences between mean shifts were 0.32 V off, where 0.25 was allowed and predicting no change gives 0.44. That supports a large change's direction, and not its size. The other quantities are unchecked. No measured shift was compared for Ga.", "limits": "There is no silicon channel, gate metal or fixed charge, and the layer was put at the interface by hand. The potentials have no explicit long-range electrostatics. PET-MAD's energies favour large dipoles more than r²SCAN's do, so it probably exaggerates differences between layers. The slab's free faces can set its gap. The melt's height is fixed by an assumed volume for each oxide, which the added thickness mostly repeats.", "note": "This is one small glass. Its step scatters from glass to glass by 0.6 to 1.2 V, depending on the layer, so only the mean of many is a prediction. A state's shares are as the DFT code divides it among the atoms, and another division would give other shares.", "zero_of_the_shifts": "The blank only adds HfO₂ to HfO₂, which should shift nothing, yet its vacuum step lies 0.26 ± 0.05 V from that of the stack with no layer, for an unknown cause. So the zero of these shifts is unsure by about that much, and those from the blank were mostly more negative than the measured ones. This layer's mean shift is negative from the blank and positive from the stack with no layer, so the calculation doesn't show which way it moves a threshold.", "threshold_shift_of_all_cells_V": {"mean": -0.151, "standard_error": 0.07, "cells": 128, "mean_from_the_stack_with_no_layer": 0.114}, "r2SCAN": {"vacuum_step_hafnia_less_silica_eV": -0.791, "slab_gap_eV": 4.426, "highest_filled_state_shares": {"O": 0.95, "Si": 0.0, "Hf": 0.05, "Ga": 0.0, "La": 0.0}, "lowest_empty_state_shares": {"O": 0.61, "Si": 0.07, "Hf": 0.09, "Ga": 0.18, "La": 0.05}, "threshold_shift_V": 0.244, "largest_force_left_eV_per_angstrom": 0.103, "dopants": {"Ga": {"effective_coordination_number": 3.86, "oxygen_bond_angstrom": 1.839, "share_of_its_oxygens_on_Si": 0.42, "share_of_its_oxygens_on_Hf": 0.53}, "La": {"effective_coordination_number": 5.5, "oxygen_bond_angstrom": 2.442, "share_of_its_oxygens_on_Si": 0.08, "share_of_its_oxygens_on_Hf": 0.83}}, "Si_O_Si_bridges": 44, "oxygens_on_one_Si": 8, "O_O_bonds": 0}, "structure_from_the_learned_potentials": {"cell_angstrom": [10.5, 10.5, 29.0], "elements": "O O Si Si O O O O O Si O O O Si Si Si O O Si O Si O O Si O Si O Si O O O O O O O Si Si O Si O Si Si Si O O O Si Si O Si O O O O Si O O Si O O O O O O Si O O O O O Si O Hf O O O O Hf Hf Hf O O O O O Hf O Hf O Hf O O O O Hf Hf O O Hf O O O Hf Hf Hf O O O O Hf O O Hf O O Hf Hf O O O O O O O O Hf O Hf O O O O Hf O O O Hf Hf O Hf O O Hf O O O O O O O O Ga O La O Ga O O Ga La Ga Ga Ga O", "tags": "01011100010100111110101100111011011000000010000101000001101110110101001122121222111121212111222212121112122211222112112212211112111212212221121211111111111111111111", "positions_angstrom": [[4.548, 9.423, 6.363], [9.925, 3.382, 9.424], [1.286, 8.733, 8.972], [0.59, 2.368, 9.896], [4.284, 1.659, 11.066], [8.72, 1.062, 13.604], [8.358, 1.677, 8.534], [8.595, 7.397, 7.827], [8.01, 4.345, 7.639], [3.561, 5.749, 10.105], [7.079, 8.586, 5.874], [2.053, 2.831, 10.38], [4.397, 6.359, 8.75], [4.321, 5.8, 7.254], [1.974, 9.431, 13.973], [5.783, 1.075, 11.45], [1.383, 9.555, 10.39], [2.94, 6.249, 13.595], [9.129, 8.098, 11.786], [0.946, 1.65, 8.516], [9.371, 7.101, 9.188], [2.76, 8.645, 8.285], [6.4, 1.046, 9.965], [7.601, 2.231, 13.667], [8.089, 6.135, 5.647], [7.242, 4.876, 6.294], [6.593, 9.326, 14.759], [3.603, 2.67, 9.957], [1.267, 0.14, 13.039], [6.336, 0.711, 5.392], [6.791, 8.918, 17.616], [1.916, 5.692, 10.354], [6.229, 2.314, 7.431], [4.033, 6.789, 11.262], [3.068, 8.788, 12.984], [0.662, 1.818, 6.905], [0.393, 9.435, 6.298], [3.767, 2.085, 8.365], [6.037, 2.273, 5.833], [2.039, 2.406, 6.329], [8.977, 3.139, 8.102], [6.831, 1.205, 8.431], [0.538, 10.374, 11.516], [0.237, 0.528, 5.999], [6.647, 10.227, 7.81], [4.456, 2.57, 5.692], [3.451, 2.866, 6.948], [6.433, 8.874, 13.187], [1.895, 8.942, 5.856], [0.341, 5.669, 10.956], [9.952, 2.892, 6.82], [6.951, 3.549, 5.322], [3.434, 4.455, 7.23], [9.718, 8.455, 5.704], [8.378, 7.651, 6.239], [4.146, 4.209, 10.142], [6.551, 2.119, 12.413], [3.227, 8.516, 6.711], [7.81, 8.122, 12.717], [0.293, 4.362, 11.878], [5.919, 10.096, 12.195], [3.613, 6.975, 6.383], [6.753, 1.845, 15.04], [9.533, 5.665, 9.909], [6.135, 9.835, 6.313], [8.634, 8.079, 10.24], [0.512, 7.299, 9.149], [5.332, 7.665, 13.276], [0.296, 9.447, 7.911], [5.799, 5.492, 6.688], [3.826, 7.326, 12.776], [0.074, 1.322, 11.025], [1.548, 0.198, 22.149], [5.383, 8.952, 21.669], [9.511, 7.3, 19.864], [0.18, 0.202, 23.621], [1.459, 7.098, 19.902], [9.385, 1.948, 23.249], [1.548, 7.198, 22.147], [9.385, 8.947, 23.251], [4.265, 7.294, 19.486], [3.298, 5.46, 18.114], [3.94, 0.351, 19.315], [8.623, 5.576, 18.342], [5.428, 7.201, 23.628], [8.189, 7.56, 18.422], [8.24, 0.198, 23.677], [4.748, 5.171, 19.562], [2.66, 1.948, 21.865], [10.478, 5.385, 19.52], [3.955, 3.335, 19.259], [0.774, 8.328, 14.251], [0.181, 7.201, 23.622], [8.24, 3.699, 23.676], [4.132, 8.947, 23.252], [6.797, 7.198, 22.154], [6.45, 3.612, 20.097], [0.133, 5.454, 21.664], [2.931, 0.233, 17.523], [7.908, 1.949, 21.865], [3.904, 1.609, 16.542], [10.069, 10.474, 15.723], [9.26, 5.355, 16.297], [1.548, 3.698, 22.148], [5.394, 9.024, 19.401], [8.239, 7.198, 23.678], [5.428, 0.2, 23.626], [7.909, 5.449, 21.864], [1.313, 3.763, 19.959], [5.243, 1.856, 19.601], [7.911, 8.948, 21.865], [5.429, 3.7, 23.628], [4.132, 5.448, 23.254], [9.323, 3.742, 19.899], [0.974, 0.222, 20.086], [4.133, 1.947, 23.254], [7.822, 3.609, 18.535], [6.8, 7.55, 19.905], [0.134, 8.953, 21.665], [5.382, 5.453, 21.67], [4.254, 9.135, 17.594], [0.18, 3.7, 23.62], [2.988, 3.699, 23.676], [0.355, 4.84, 17.516], [1.73, 7.063, 16.265], [0.193, 2.076, 19.519], [6.512, 0.176, 20.006], [6.797, 0.197, 22.154], [6.332, 2.107, 17.828], [0.606, 2.708, 14.511], [7.209, 6.453, 16.008], [2.988, 0.198, 23.676], [3.16, 7.398, 17.707], [0.133, 1.953, 21.663], [2.661, 8.949, 21.861], [9.002, 1.78, 18.43], [9.384, 5.448, 23.25], [6.796, 3.699, 22.154], [5.382, 1.954, 21.67], [0.37, 8.753, 16.37], [1.493, 1.658, 17.939], [2.987, 7.198, 23.675], [0.379, 8.823, 19.629], [2.66, 5.449, 21.863], [9.78, 9.544, 12.005], [6.095, 5.077, 18.143], [2.273, 9.948, 15.471], [8.344, 3.67, 13.664], [9.512, 9.28, 18.181], [4.716, 4.073, 15.79], [1.654, 9.012, 17.96], [10.385, 1.096, 14.314], [9.461, 7.392, 16.576], [8.02, 0.478, 16.851], [10.491, 5.421, 14.62], [1.42, 6.554, 14.504], [10.333, 6.965, 11.931], [4.66, 7.024, 16.278], [6.157, 8.084, 16.019], [2.43, 3.64, 17.105], [10.16, 3.924, 13.502], [5.692, 5.453, 16.38], [5.472, 2.472, 16.157], [8.178, 3.746, 16.55]]}, "structure_after_r2SCAN": {"cell_angstrom": [10.5, 10.5, 29.0], "elements": "O O Si Si O O O O O Si O O O Si Si Si O O Si O Si O O Si O Si O Si O O O O O O O Si Si O Si O Si Si Si O O O Si Si O Si O O O O Si O O Si O O O O O O Si O O O O O Si O Hf O O O O Hf Hf Hf O O O O O Hf O Hf O Hf O O O O Hf Hf O O Hf O O O Hf Hf Hf O O O O Hf O O Hf O O Hf Hf O O O O O O O O Hf O Hf O O O O Hf O O O Hf Hf O Hf O O Hf O O O O O O O O Ga O La O Ga O O Ga La Ga Ga Ga O", "tags": "01011100010100111110101100111011011000000010000101000001101110110101001122121222111121212111222212121112122211222112112212211112111212212221121211111111111111111111", "positions_angstrom": [[4.548, 9.423, 6.363], [9.932, 3.4, 9.403], [1.286, 8.733, 8.972], [0.59, 2.39, 9.886], [4.271, 1.652, 11.063], [8.818, 1.174, 13.408], [8.358, 1.677, 8.534], [8.595, 7.397, 7.827], [8.01, 4.345, 7.639], [3.585, 5.742, 10.096], [7.079, 8.586, 5.874], [2.056, 2.829, 10.373], [4.397, 6.359, 8.75], [4.321, 5.8, 7.254], [2.04, 9.491, 13.852], [5.78, 1.092, 11.43], [1.395, 9.569, 10.368], [2.984, 6.286, 13.542], [9.158, 8.108, 11.771], [0.946, 1.65, 8.516], [9.368, 7.11, 9.186], [2.76, 8.645, 8.285], [6.378, 1.067, 9.944], [7.661, 2.296, 13.543], [8.089, 6.135, 5.647], [7.242, 4.876, 6.294], [6.629, 9.401, 14.69], [3.604, 2.666, 9.957], [1.326, 0.208, 12.942], [6.336, 0.711, 5.392], [6.845, 8.965, 17.488], [1.942, 5.71, 10.307], [6.229, 2.314, 7.431], [4.087, 6.784, 11.23], [3.12, 8.82, 12.867], [0.662, 1.818, 6.905], [0.393, 9.435, 6.298], [3.767, 2.085, 8.365], [6.037, 2.273, 5.833], [2.039, 2.406, 6.329], [8.977, 3.139, 8.102], [6.831, 1.205, 8.431], [0.542, 10.4, 11.473], [0.237, 0.528, 5.999], [6.647, 10.227, 7.81], [4.456, 2.57, 5.692], [3.451, 2.866, 6.948], [6.471, 8.908, 13.141], [1.895, 8.942, 5.856], [0.364, 5.688, 10.9], [9.952, 2.892, 6.82], [6.951, 3.549, 5.322], [3.434, 4.455, 7.23], [9.718, 8.455, 5.704], [8.378, 7.651, 6.239], [4.158, 4.199, 10.134], [6.552, 2.164, 12.346], [3.227, 8.516, 6.711], [7.843, 8.129, 12.701], [0.334, 4.359, 11.787], [5.946, 10.111, 12.145], [3.613, 6.975, 6.383], [6.86, 1.876, 14.924], [9.528, 5.672, 9.888], [6.135, 9.835, 6.313], [8.654, 8.104, 10.23], [0.512, 7.299, 9.149], [5.374, 7.696, 13.24], [0.296, 9.447, 7.911], [5.799, 5.492, 6.688], [3.878, 7.351, 12.728], [0.044, 1.33, 10.977], [1.664, 0.293, 21.957], [5.498, 9.047, 21.478], [9.629, 7.376, 19.7], [0.295, 0.297, 23.43], [1.59, 7.207, 19.661], [9.501, 2.042, 23.057], [1.663, 7.293, 21.956], [9.501, 9.041, 23.06], [4.37, 7.35, 19.331], [3.37, 5.514, 17.935], [4.04, 0.422, 19.164], [8.688, 5.665, 18.18], [5.544, 7.296, 23.436], [8.277, 7.641, 18.295], [8.355, 0.292, 23.486], [4.834, 5.232, 19.372], [2.776, 2.043, 21.673], [10.566, 5.463, 19.328], [4.043, 3.396, 19.08], [0.825, 8.404, 14.116], [0.296, 7.296, 23.43], [8.355, 3.793, 23.484], [4.248, 9.041, 23.061], [6.912, 7.293, 21.962], [6.544, 3.696, 19.909], [0.248, 5.549, 21.473], [3.006, 0.32, 17.391], [8.024, 2.043, 21.674], [3.994, 1.655, 16.379], [10.119, 10.561, 15.589], [9.27, 5.462, 16.124], [1.663, 3.793, 21.956], [5.474, 9.098, 19.241], [8.355, 7.292, 23.487], [5.544, 0.295, 23.435], [8.024, 5.544, 21.673], [1.409, 3.859, 19.767], [5.329, 1.937, 19.43], [8.026, 9.042, 21.674], [5.544, 3.795, 23.436], [4.248, 5.542, 23.062], [9.418, 3.838, 19.723], [1.093, 0.319, 19.888], [4.248, 2.042, 23.063], [7.909, 3.694, 18.358], [6.898, 7.627, 19.759], [0.249, 9.047, 21.474], [5.498, 5.548, 21.479], [4.304, 9.196, 17.45], [0.295, 3.794, 23.428], [3.103, 3.794, 23.484], [0.404, 4.915, 17.321], [1.764, 7.153, 16.144], [0.297, 2.176, 19.335], [6.622, 0.255, 19.806], [6.913, 0.292, 21.963], [6.412, 2.186, 17.66], [0.665, 2.797, 14.419], [7.253, 6.518, 15.811], [3.103, 0.292, 23.485], [3.191, 7.467, 17.618], [0.248, 2.048, 21.471], [2.777, 9.043, 21.67], [9.1, 1.885, 18.256], [9.5, 5.543, 23.058], [6.912, 3.793, 21.962], [5.497, 2.048, 21.478], [0.408, 8.838, 16.228], [1.579, 1.773, 17.745], [3.102, 7.293, 23.483], [0.468, 8.923, 19.45], [2.776, 5.543, 21.672], [9.814, 9.549, 11.993], [6.163, 5.147, 17.946], [2.347, 10.016, 15.337], [8.363, 3.756, 13.517], [9.57, 9.379, 18.036], [4.782, 4.119, 15.594], [1.712, 9.127, 17.787], [10.444, 1.186, 14.203], [9.49, 7.495, 16.422], [8.073, 0.522, 16.775], [10.514, 5.505, 14.473], [1.446, 6.63, 14.398], [10.363, 6.972, 11.892], [4.697, 7.072, 16.165], [6.183, 8.133, 15.918], [2.483, 3.736, 16.853], [10.18, 3.982, 13.411], [5.74, 5.51, 16.185], [5.55, 2.534, 15.99], [8.213, 3.845, 16.373]]}, "run_times": ["melt and quench of 2 cells with the learned potential PET-MAD, 64 runs (164 atoms): 2,254 to 5,695 s each on 4 vCPUs (AMD EPYC, Intel Xeon).", "r²SCAN relaxation, 128 runs (164 atoms): 129 to 1,368 s each on 16 vCPUs (AMD EPYC, Intel Xeon).", "HSE06 single point, 4 runs (164 atoms): 398 to 776 s each on 16 vCPUs (AMD EPYC)."]}